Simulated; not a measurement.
{"formula": "Ba7PdAg4", "space_group": "Cm", "property": "relaxed structure and formation energy", "method": {"name": "r²SCAN", "program": "dft", "known_error": "On alloys and other crystals with few anions or none in our tests, it missed measured formation enthalpies by 0.05 eV per atom and volumes by 1.5% on average. Its competing phases and elements may have used any of our builds. Put on one zero, their energies agreed within 0.13 meV per atom in nine of ten, but about one magnetic run in fifty ended in another state."}, "notes": ["A learned potential took the relaxation's first steps, and DFT finished it. No distortion of lower symmetry was looked for, except any that an order of spins or orbitals brings, so the crystal may be unstable against one.", "The hull is built from a list of measured and predicted phases of these elements, in the same method. Most of those were relaxed by a learned potential and then loosely by DFT, which in a few left the potential's cell as it was.", "In our tests the cohesive energies of 22 transition metals missed by 0.4 eV per atom on average, and a compound carries its elements' errors in proportion.", "The states at the Fermi level are averaged over about 0.1 eV.", "A label such as Ba1 counts that element's sites, in the structure's order.", "The formation energy is relative to bcc Ba, fcc Pd (ferromagnetic in r²SCAN, unlike the real metal; the moments lower that metal by about 10 meV per Pd atom) and fcc Ag.", "Our list of phases has no other structure of this formula, so none was compared."], "values": {"formation_energy_eV_per_atom": -0.231, "energy_above_hull_meV_per_atom": 64, "cohesive_energy_eV_per_atom": 2.72, "band_gap_eV": 0.0, "states_at_fermi_level_per_eV_per_atom": 0.7, "unenhanced_sommerfeld_coefficient_mJ_per_K2_per_mol_of_atoms": 1.66, "density_g_per_cm3": 4.91, "volume_Å3_per_atom": 42.24, "magnetic_order": "none", "dimensions_of_bonding": 3, "is_polar": true, "nearest_neighbours_Å": {"Ba–Pd": 3.17, "Ba–Ag": 3.31}, "neighbours": {"Ba1": "1 Pd at 3.17 Å and 3 Ag (1 at 3.36 and 2 at 3.45 Å)", "Ba2": "4 Ag (1 at 3.33, 1 at 3.35 and 2 at 3.43 Å)", "Ba3": "1 Pd at 3.19 Å and 4 Ag (2 at 3.36 and 2 at 3.65 Å)", "Ba4": "5 Ag (2 at 3.31, 2 at 3.54 and 1 at 3.76 Å)", "Ba5": "2 Pd at 3.19 Å and 2 Ag at 3.41 Å", "Ba6": "5 Ag (2 at 3.31, 2 at 3.53 and 1 at 3.73 Å) and 3 Ba (1 at 4.28 and 2 at 4.32 Å)", "Ba7": "2 Pd at 3.24 Å, 3 Ag (1 at 3.35 and 2 at 3.72 Å) and 1 Ba at 4.28 Å", "Pd": "6 Ba (1 at 3.17, 3 at 3.19 and 2 at 3.24 Å) [octahedron, angles 87 to 94°]", "Ag1": "6 Ba (4 at 3.31, 1 at 3.35 and 1 at 3.36 Å) [octahedron, angles 84 to 96°]", "Ag2": "7 Ba at 3.45 to 3.76 Å", "Ag3": "7 Ba at 3.43 to 3.73 Å", "Ag4": "6 Ba at 3.33 to 3.41 Å [octahedron, angles 84 to 96°]"}, "lowest_mixture_of_other_formulas": [{"formula": "BaAg", "space_group": "Pnma", "share_of_atoms": 0.667, "formation_energy_eV_per_atom": -0.267, "structure_is_from": "the Materials Project"}, {"formula": "Ba10Pd3", "space_group": "C2", "share_of_atoms": 0.271, "formation_energy_eV_per_atom": -0.328, "structure_is_from": "our own calculations"}, {"formula": "Ba2Pd", "space_group": "R3m", "share_of_atoms": 0.062, "formation_energy_eV_per_atom": -0.452, "structure_is_from": "OQMD"}], "energy_above_that_mixture_meV_per_atom": 64}, "structure": {"cell": {"a": 15.725, "b": 4.663, "c": 14.347, "beta": 105.47}, "sites": [["Ba", "2a", 0, 0, 0], ["Ba", "2a", 0.0674, 0, 0.5573], ["Ba", "2a", 0.2839, 0, 0.4094], ["Ba", "2a", 0.3786, 0, 0.7263], ["Ba", "2a", 0.5357, 0, 0.2682], ["Ba", "2a", 0.6886, 0, 0.8256], ["Ba", "2a", 0.7585, 0, 0.1349], ["Pd", "2a", 0.145, 0, 0.2021], ["Ag", "2a", 0.0339, 0, 0.7783], ["Ag", "2a", 0.3334, 0, 0.9711], ["Ag", "2a", 0.7316, 0, 0.582], ["Ag", "2a", 0.9129, 0, 0.3471]], "relaxed_in": "r²SCAN", "before_relaxation": {"source": "a calculated one from the Alexandria database", "space_group": "Cm", "cell": {"a": 15.818, "b": 4.712, "c": 14.419, "beta": 105.26}, "sites": [["Ba", "2a", 0, 0, 0], ["Ba", "2a", 0.0642, 0, 0.5564], ["Ba", "2a", 0.2836, 0, 0.4097], ["Ba", "2a", 0.3754, 0, 0.7275], ["Ba", "2a", 0.5374, 0, 0.27], ["Ba", "2a", 0.685, 0, 0.8233], ["Ba", "2a", 0.7586, 0, 0.1334], ["Pd", "2a", 0.146, 0, 0.2021], ["Ag", "2a", 0.0304, 0, 0.7769], ["Ag", "2a", 0.3307, 0, 0.9684], ["Ag", "2a", 0.7296, 0, 0.5806], ["Ag", "2a", 0.9119, 0, 0.345]]}}, "notes_on_the_results": {"notes": ["No lower state came from starting with parallel or opposed spins."]}, "run_times": {"relaxation_and_ground_state": ["The learned potential PET-MAD, first guess at the structure, which DFT may not use (12 atoms): 11 s on 4 vCPUs (AMD EPYC).", "r²SCAN single point, 2 runs (12 atoms): 53 s (80 k-points, light settings) and 2.1 min (25 k-points, spin-polarised) on 4 vCPUs (Intel Xeon).", "r²SCAN single point, 11 runs (12 atoms, 80 k-points, spin-polarised, light settings): 25 to 94 s each on 16 vCPUs, summing to 8.2 min.", "r²SCAN relaxation, 2 runs (12 atoms): 22 s (225 k-points, 2 steps) and 34 s (80 k-points, 6 steps) on 16 vCPUs.", "r²SCAN single point with band energies (12 atoms, 108 k-points, bands at 168 k-points): 38 s on 16 vCPUs (AMD EPYC).", "Together these used 2.8 vCPU-hours."]}}